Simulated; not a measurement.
{"formula": "Y2WRu5B2", "space_group": "P4/mbm", "property": "plasma frequency and Fermi velocity", "method": {"name": "r²SCAN", "program": "The DFT code and BoltzTraP2 26.3.1", "known_error": "In our tests on 28 metals, its plasma frequencies missed the measured ones by 13% in the median and were mostly too high, most of all in the magnets Fe and FeSn, at 1.7 and 2.6 times the measured."}, "notes": ["BoltzTraP2 interpolated the bands from 210 irreducible k-points. The sums over the Fermi surface are at 300 K, without spin–orbit coupling. The plasma frequency is Drude's, unscreened. All electrons are taken to have one mean free path λ, which isn't calculated. Correlations that make electrons heavier are left out."], "structure": {"cell": {"a": 9.588, "c": 3.089}, "sites": [["Y", "4g", 0.1753, 0.6753, 0], ["W", "2a", 0, 0, 0], ["Ru", "2c", 0, 0.5, 0.5], ["Ru", "8j", 0.0695, 0.2154, 0.5], ["B", "4g", 0.3801, 0.8801, 0]], "relaxed_in": "r²SCAN", "starting_structure": "a calculated one from the Alexandria database"}, "values": {"plasma_frequency_eV": 3.4, "rms_fermi_velocity_1e5_m_per_s": 3.5, "resistivity_times_mean_free_path_1e-16_ohm_m2": 16.5, "lowest_plasma_frequency_eV": 2.79, "highest_plasma_frequency_eV": 4.37, "resistivity_times_mean_free_path_along_best_axis_1e-16_ohm_m2": 10.2, "resistivity_times_mean_free_path_along_worst_axis_1e-16_ohm_m2": 23.8}, "ground_state": {"method": "r²SCAN", "program": "dft", "energy_above_hull_meV_per_atom": 0, "magnetic_order": "none"}, "notes_on_the_results": {"notes": ["The plasma frequency is 2.79 eV in the ab plane and 4.37 along c, with a root mean square of 3.40. On their own k-mesh, these sums have 0.51 states per eV and atom at the Fermi level.", "The resistivity times λ is 23.8 × 10⁻¹⁶ Ω m² in the ab plane and 10.2 along c, with a harmonic mean of 16.5."]}, "run_times": {"this_property": ["r²SCAN single point with band energies, 5 runs (20 atoms, 144 k-points): from 8 s (bands at 42 k-points) to 81 s (bands at 320 k-points) on 16 vCPUs, summing to 2.6 min.", "BoltzTraP2, band interpolation and Boltzmann transport, 3 runs (20 atoms, 12 bands): from 3 s (42 irreducible k-points) to 4 s (210 irreducible k-points) on 4 vCPUs (Intel Xeon), summing to 11 s.", "Together these used 42 vCPU-minutes."]}}